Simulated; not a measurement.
{"formula": "NaPuWO4(SeO4)", "space_group": "I-4", "property": "relaxed structure and formation energy", "method": {"name": "r²SCAN+U (U = 1 eV on Pu and 3 eV on W)", "program": "dft", "known_error": "On 18 oxides and halides of Np and Pu in our tests, each left out of the fit of its elements' energies, it missed measured formation enthalpies by 0.04 eV per atom on average, but, partly against estimated enthalpies, it put some halides 0.05 to 0.27 too low."}, "notes": ["A learned potential took the relaxation's first steps, and DFT finished it. No distortion of lower symmetry was looked for, except any that an order of spins or orbitals brings, so the crystal may be unstable against one.", "The values with spin–orbit coupling rest on a further run, with no atom moved and the spins started along c. All the others leave it out.", "The hull is built from a list of measured and predicted phases of these elements, in the same method. Most of those were relaxed by a learned potential and then loosely by DFT, which in a few left the potential's cell as it was.", "The energies of the metals with a U, and of O₂, F₂ and Cl₂, each have a shift that is fitted to measured formation enthalpies.", "The density takes Pu's mass number as 244.", "A label such as O1 counts that element's sites, in the structure's order.", "Our list of phases has no other structure of this formula, so none was compared.", "The moments on plutonium are the spins alone, without the orbital moment, which opposes the spin and is usually as large or larger. The real moments on plutonium, and their order, may be quite different, or they may vanish. With five 5f electrons plutonium's real moment is about 1 μB at most, and with six it is zero, so a larger spin here doesn't mean a larger real moment.", "Plutonium has no stable isotope, so this crystal is radioactive.", "The formation energy isn't corrected for spin–orbit coupling.", "In our tests on NpO₂ and PuO₂, the gap in r²SCAN+U was 0.9 to 1.4 eV too narrow (against the measured gaps in McCleskey et al., J. Appl. Phys. 113, 013515, 2013).", "With spin–orbit coupling a gap in r²SCAN+U is usually too narrow, so it needn't be nearer the real one than the gap without.", "r²SCAN+U can choose the wrong magnetic order, or give one to a crystal that really has none."], "caution": "Some of these results are doubtful; see the notes after them.", "structure": {"cell": {"a": 5.244, "c": 11.551}, "sites": [["Na", "2a", 0, 0, 0], ["Pu", "2c", 0, 0.5, 0.25], ["W", "2b", 0, 0, 0.5], ["Se", "2d", 0, 0.5, 0.75], ["O", "8g", 0.1316, 0.2523, 0.4148], ["O", "8g", 0.1437, 0.7198, 0.8291]], "relaxed_in": "r²SCAN+U (U = 1 eV on Pu and 3 eV on W)", "before_relaxation": {"source": "a calculated one from the Open Quantum Materials Database", "space_group": "I-4", "cell": {"a": 5.209, "c": 11.455}, "sites": [["Na", "2a", 0, 0, 0], ["Pu", "2c", 0, 0.5, 0.25], ["W", "2b", 0, 0, 0.5], ["Se", "2d", 0, 0.5, 0.75], ["O", "8g", 0.1409, 0.2551, 0.4147], ["O", "8g", 0.1498, 0.7218, 0.8314]]}}, "values": {"formation_energy_eV_per_atom": -2.153, "energy_above_hull_meV_per_atom": 55, "band_gap_eV": 1.39, "gap_is_direct": true, "least_direct_gap_eV": 1.39, "density_g_per_cm3": 6.88, "volume_Å3_per_atom": 13.24, "magnetic_order": "ferromagnetic", "kind_of_order_is_decided_in_this_method": false, "net_moment_μB_per_formula_unit": 5.0, "band_gap_with_spin_orbit_eV": 1.23, "dimensions_of_bonding": 3, "is_polar": false, "nearest_neighbours_Å": {"Se–O": 1.65, "W–O": 1.79, "Pu–O": 2.41, "Na–O": 2.53}, "neighbours": {"Na": "8 O (4 at 2.53 and 4 at 2.57 Å) [NaO₈ triangular dodecahedron]", "Pu": "8 O (4 at 2.41 and 4 at 2.55 Å) [PuO₈ triangular dodecahedron]", "W": "4 O at 1.79 Å [WO₄ tetrahedron]", "Se": "4 O at 1.65 Å [SeO₄ tetrahedron]", "O1": "1 W at 1.79 Å, 1 Pu at 2.41 Å and 1 Na at 2.53 Å", "O2": "1 Se at 1.65 Å, 1 Pu at 2.55 Å and 1 Na at 2.57 Å"}, "shortest_distances_of_other_pairs_Å": {"Na–W": 3.71, "Na–Pu": 3.9, "Pu–W": 3.9}, "lowest_mixture_of_other_formulas": [{"formula": "WO3", "space_group": "Pbcn", "share_of_atoms": 0.333, "formation_energy_eV_per_atom": -2.2, "structure_is_from": "the Materials Project"}, {"formula": "Na2SeO4", "space_group": "Fddd", "share_of_atoms": 0.292, "formation_energy_eV_per_atom": -1.574, "structure_is_from": "the Materials Project"}, {"formula": "PuO2", "space_group": "Fm-3m", "share_of_atoms": 0.188, "formation_energy_eV_per_atom": -3.613, "structure_is_from": "the Materials Project"}, {"formula": "Pu(SeO3)2", "space_group": "P2_1/c", "share_of_atoms": 0.188, "formation_energy_eV_per_atom": -1.806, "structure_is_from": "the Materials Project"}], "energy_above_that_mixture_meV_per_atom": 55}, "notes_on_the_results": {"notes": ["The lowest orders that were compared lie within 1 meV per magnetic atom of each other, so in this method the crystal would order only below about 10 K, if at all, unless other pairs of spins couple more strongly.", "Through its 8 O, Na shares edges with 4 Pu, and corners with 4 W and 4 Se. Through its 8 O, Pu shares edges with 4 Na, and corners with 4 W and 4 Se. Through its 4 O, W shares corners with 4 Na and 4 Pu. Through its 4 O, Se shares corners with 4 Na and 4 Pu.", "The formation energy is relative to bcc Na, Pu's fitted energy, W's fitted energy, trigonal Se and O₂'s fitted energy.", "The magnetic order is undecided, since the lowest states are too close to rank with confidence.", "The gap depends on the order: in r²SCAN+U and on the same k-points, another state, with opposed spins and no net moment, has a gap that is 0.05 eV wider.", "An order of the f orbitals strains the crystal by up to 0.2%, which is averaged out in the structure that is given.", "Occupations of the f and d shells' natural orbitals, out of 1 for each spin, with U = 1 eV on Pu and 3 eV on W: Pu, majority 0.99 × 4, 0.98, 0.05, 0.04 and minority 0.04, 0.03 × 2, 0.02 × 2, 0.01 × 2; W, 0.38 × 2, 0.37, 0.36 × 2 in both spins. These 5f orbitals are found without spin–orbit coupling, which would mix them, so the real states are combinations of them.", "The electrons with a U may settle in several states, and this is the lowest that a search found in this cell. The orbitals with a U have less symmetry than the starting structure, and the atoms were free to follow.", "The band gap is direct, at Γ. Both edges of the gap belong to the majority spin."]}, "run_times": {"relaxation_and_ground_state": ["The learned potential PET-OMat, first guess at the structure, which DFT may not use (12 atoms): 14 s on 4 vCPUs (AMD EPYC).", "r²SCAN+U single point, 13 runs (spin-polarised): from 35 s (12 atoms, 32 k-points, light settings) to 2.9 min (12 atoms, 75 k-points) on 4 vCPUs (Intel Xeon), summing to 22 min.", "r²SCAN+U single point, 4 runs (24 atoms, spin-polarised, light settings): from 29 s (30 k-points) to 42 s (36 k-points) on 16 vCPUs (Intel Xeon), summing to 2.4 min.", "r²SCAN+U search for the lowest filling of the orbitals, 3 runs (12 atoms, 16 k-points, spin-polarised, light settings): 27 s to 7.1 min each on 4 vCPUs (Intel Xeon), summing to 10 min.", "r²SCAN+U relaxation, 6 runs (spin-polarised): from 76 s (12 atoms, 256 k-points, 2 steps) to 4.4 min (24 atoms, 128 k-points, 2 steps) on 16 vCPUs, summing to 13 min.", "r²SCAN+U single point with band energies, 2 runs (12 atoms, 256 k-points, spin-polarised): 75 s (bands at 20 k-points) and 91 s (bands at 124 k-points) on 16 vCPUs (Intel Xeon).", "r²SCAN+U single point with band energies (12 atoms, 36 k-points, bands at 13 k-points, spin-polarised): 1.8 min on 4 vCPUs (Intel Xeon).", "r²SCAN+U+SOC single point with band energies, 2 runs (12 atoms, 36 k-points): 70 s (bands at 13 k-points) and 3.4 min (with a search for the band edges over many further k-points) on 16 vCPUs (Intel Xeon).", "Together these used 8.3 vCPU-hours."]}}